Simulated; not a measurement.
{"formula": "Rh2Si", "space_group": "Pnma", "property": "relaxed structure and ground state", "method": {"name": "revPBE+D3", "program": "dft", "in_general": "The crystal is relaxed with density functional theory in a plane-wave PAW code, using revPBE+D3, with spin. That is revPBE, a GGA functional, with the D3(BJ) correction for dispersion forces. DFT starts from a learned potential's guess (PET-MAD or PET-OMat) where that lies near the starting structure, and from the starting structure too where the guess goes far. A few collinear magnetic orders are tried wherever a moment survives, and the relaxation keeps the starting symmetry unless such an order lowers it. All this is at 0 K, for perfectly ordered crystals, without zero-point energy, spin–orbit coupling or a Hubbard U."}, "values": {"volume_Å3_per_atom": 12.75, "density_g_per_cm3": 10.16, "formation_energy_eV_per_atom": -0.847, "band_gap_eV": 0.0, "magnetic_order": "none"}, "structure": {"cell": {"a": 5.322, "b": 3.904, "c": 7.362}, "sites": [["Rh", "4c", 0.0272, 0.25, 0.2011], ["Rh", "4c", 0.1624, 0.25, 0.5694], ["Si", "4c", 0.2153, 0.25, 0.8949]], "relaxed_in": "revPBE+D3", "starting_structure": "a calculated one from the Materials Project", "before_relaxation": {"space_group": "Pnma", "cell": {"a": 5.457, "b": 3.926, "c": 7.376}, "sites": [["Rh", "4c", 0.027, 0.25, 0.1964], ["Rh", "4c", 0.159, 0.25, 0.5699], ["Si", "4c", 0.2232, 0.25, 0.8937]]}}, "notes_on_the_results": {"notes": ["Relaxed Rh₂Si: space group Pnma, 12 atoms in the primitive cell, 12.75 Å³ per atom, 10.16 g/cm³", "Neighbours: Rh1 has 5 Si (2 at 2.44, 1 at 2.47 and 2 at 2.78 Å) and 8 Rh at 2.73 to 2.81 Å. Rh2 has 5 Si (4 at 2.39 to 2.43 and 1 at 2.95 Å) and 8 Rh at 2.73 to 2.81 Å. Si has 10 Rh (7 at 2.39 to 2.47 and 3 at 2.78 to 2.95 Å). The shortest Si–Si distance is 3.38 Å.", "Formation energy: −0.847 eV per atom, from fcc Rh (space group Fm-3m) and Si (space group Fd-3m).", "Magnetism: no moments. No lower state came from starting with parallel or opposed spins.", "Band gap (revPBE+D3): none, so it is a metal. The density of states at the Fermi level, averaged over about 0.1 eV, is 0.75 per eV per atom."]}, "run_times": {"this_calculation": ["revPBE+D3 single point, 11 runs (12 atoms): from 5 s (210 k-points, light settings) to 25 s (210 k-points, spin-polarised, light settings) on 4 vCPUs (AMD EPYC), summing to 2.7 min.", "revPBE+D3 relaxation (12 atoms, 240 k-points, 7 steps): 7 s on 16 vCPUs (AMD EPYC).", "revPBE+D3 single point with band energies (12 atoms, 280 k-points, bands at 250 k-points): 6 s on 16 vCPUs (AMD EPYC).", "s-dftd3, D3 dispersion energies at several volumes (12 atoms): 1 s on 4 vCPUs (Intel Xeon).", "Together these used 14 vCPU-minutes."]}}